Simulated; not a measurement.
{"formula": "CsSO3F", "space_group": "P2_1/c", "property": "infrared spectrum", "method": {"name": "r²SCAN, from the harmonic vibrations at Γ and the Born charges", "program": "dft", "known_error": "In our tests of r²SCAN on 200 measured infrared and Raman lines of 41 crystals, half of the frequencies were within 1.6% and nine in ten within 7%, soft ones worst, but no intensity was compared with a measurement."}, "notes": ["By symmetry, the optical modes are 18Ag + 18Bg, seen in Raman spectra alone; and 17Au + 16Bu, seen in infrared spectra alone.", "Only a few kinds of bond are examined in naming a mode's motion, so it may also stretch others.", "The lines are at their harmonic, transverse frequencies. Stability away from Γ wasn't calculated. Intensities are areas, averaged over directions and for a mole of the formula as it's written. A relative one has the largest as 100, and is null where symmetry forbids the line. Brackets give the direction of the field that is absorbed. Only the main shares of the kinetic energy are given.", "The remaining notes are on the crystal's structure and ground state.", "The gap in r²SCAN is typically 20 to 30% too narrow, by our tests."], "caution": "Some of these results are doubtful; see the notes after them.", "values": {"infrared_active_lines": 33, "strongest_line_cm-1": 1280, "its_intensity_km_per_mol": 666, "total_intensity_km_per_mol": 2108, "highest_polar_longitudinal_frequency_cm-1": 1334, "lines": [{"frequency_cm-1": 26, "symmetry": "Bg", "relative_intensity": null, "raman_active": true, "kinetic_energy": "O 36%, F 30%, Cs 22%"}, {"frequency_cm-1": 33, "symmetry": "Ag", "relative_intensity": null, "raman_active": true, "kinetic_energy": "Cs 46%, O 30%"}, {"frequency_cm-1": 38, "symmetry": "Ag", "relative_intensity": null, "raman_active": true, "kinetic_energy": "Cs 73%, O 18%"}, {"frequency_cm-1": 43, "symmetry": "Bg", "relative_intensity": null, "raman_active": true, "kinetic_energy": "Cs 63%, O 18%"}, {"frequency_cm-1": 44, "symmetry": "Au (∥ b)", "relative_intensity": 0, "raman_active": false, "kinetic_energy": "Cs 79%"}, {"frequency_cm-1": 49, "symmetry": "Au (∥ b)", "relative_intensity": 0, "raman_active": false, "kinetic_energy": "Cs 61%, O 18%"}, {"frequency_cm-1": 49, "symmetry": "Bg", "relative_intensity": null, "raman_active": true, "kinetic_energy": "Cs 79%"}, {"frequency_cm-1": 49, "symmetry": "Bu (⊥ b)", "relative_intensity": 0, "raman_active": false, "kinetic_energy": "Cs 79%"}, {"frequency_cm-1": 51, "symmetry": "Ag", "relative_intensity": null, "raman_active": true, "kinetic_energy": "Cs 64%, O 16%"}, {"frequency_cm-1": 57, "symmetry": "Ag", "relative_intensity": null, "raman_active": true, "kinetic_energy": "F 48%, O 33%"}, {"frequency_cm-1": 58, "symmetry": "Bg", "relative_intensity": null, "raman_active": true, "kinetic_energy": "Cs 36%, O 35%, F 20%"}, {"frequency_cm-1": 59, "symmetry": "Au (∥ b)", "relative_intensity": 0, "raman_active": false, "kinetic_energy": "O 39%, Cs 23%, F 22%"}, {"frequency_cm-1": 61, "symmetry": "Bu (⊥ b)", "relative_intensity": 1, "raman_active": false, "kinetic_energy": "O 45%, F 35%, Cs 15%", "motion": "turns SO₃F groups"}, {"frequency_cm-1": 64, "symmetry": "Bg", "relative_intensity": null, "raman_active": true, "kinetic_energy": "Cs 34%, F 32%, O 32%", "motion": "turns SO₃F groups"}, {"frequency_cm-1": 66, "symmetry": "Au (∥ b)", "relative_intensity": 0, "raman_active": false, "kinetic_energy": "O 68%", "motion": "turns SO₃F groups"}, {"frequency_cm-1": 68, "symmetry": "Ag", "relative_intensity": null, "raman_active": true, "kinetic_energy": "O 47%, Cs 42%"}, {"frequency_cm-1": 72, "symmetry": "Au (∥ b)", "relative_intensity": 0, "raman_active": false, "kinetic_energy": "F 50%, O 31%", "motion": "turns SO₃F groups"}, {"frequency_cm-1": 76, "symmetry": "Bu (⊥ b)", "relative_intensity": 3, "raman_active": false, "kinetic_energy": "O 44%, Cs 27%, F 19%"}, {"frequency_cm-1": 76, "symmetry": "Ag", "relative_intensity": null, "raman_active": true, "kinetic_energy": "F 41%, O 27%, Cs 25%"}, {"frequency_cm-1": 78, "symmetry": "Bu (⊥ b)", "relative_intensity": 1, "raman_active": false, "kinetic_energy": "O 55%, F 24%, Cs 16%", "motion": "turns SO₃F groups"}, {"frequency_cm-1": 84, "symmetry": "Bg", "relative_intensity": null, "raman_active": true, "kinetic_energy": "O 46%, Cs 19%, F 18%"}, {"frequency_cm-1": 86, "symmetry": "Ag", "relative_intensity": null, "raman_active": true, "kinetic_energy": "O 58%, S 18%, Cs 16%"}, {"frequency_cm-1": 87, "symmetry": "Au (∥ b)", "relative_intensity": 4, "raman_active": false, "kinetic_energy": "O 39%, Cs 35%, S 16%"}, {"frequency_cm-1": 88, "symmetry": "Bg", "relative_intensity": null, "raman_active": true, "kinetic_energy": "O 59%, F 25%", "motion": "turns SO₃F groups"}, {"frequency_cm-1": 89, "symmetry": "Bu (⊥ b)", "relative_intensity": 3, "raman_active": false, "kinetic_energy": "O 41%, F 28%, Cs 20%"}, {"frequency_cm-1": 90, "symmetry": "Bu (⊥ b)", "relative_intensity": 1, "raman_active": false, "kinetic_energy": "O 45%, S 25%, Cs 18%", "motion": "shifts SO₃F groups"}, {"frequency_cm-1": 92, "symmetry": "Bg", "relative_intensity": null, "raman_active": true, "kinetic_energy": "O 50%, Cs 27%, S 20%"}, {"frequency_cm-1": 93, "symmetry": "Ag", "relative_intensity": null, "raman_active": true, "kinetic_energy": "O 56%, S 18%", "motion": "shifts SO₃F groups"}, {"frequency_cm-1": 96, "symmetry": "Au (∥ b)", "relative_intensity": 0, "raman_active": false, "kinetic_energy": "O 58%, F 24%", "motion": "turns SO₃F groups"}, {"frequency_cm-1": 107, "symmetry": "Bg", "relative_intensity": null, "raman_active": true, "kinetic_energy": "O 69%, S 16%"}, {"frequency_cm-1": 110, "symmetry": "Au (∥ b)", "relative_intensity": 0, "raman_active": false, "kinetic_energy": "O 73%", "motion": "turns SO₃F groups"}, {"frequency_cm-1": 111, "symmetry": "Ag", "relative_intensity": null, "raman_active": true, "kinetic_energy": "O 75%", "motion": "turns SO₃F groups"}, {"frequency_cm-1": 116, "symmetry": "Bu (⊥ b)", "relative_intensity": 2, "raman_active": false, "kinetic_energy": "O 77%", "motion": "turns SO₃F groups"}, {"frequency_cm-1": 387, "symmetry": "Bg", "relative_intensity": null, "raman_active": true, "kinetic_energy": "O 69%, F 31%", "motion": "bends SO₃F groups"}, {"frequency_cm-1": 388, "symmetry": "Bu (⊥ b)", "relative_intensity": 0, "raman_active": false, "kinetic_energy": "O 67%, F 32%", "motion": "bends SO₃F groups"}, {"frequency_cm-1": 389, "symmetry": "Ag", "relative_intensity": null, "raman_active": true, "kinetic_energy": "O 68%, F 31%", "motion": "bends SO₃F groups"}, {"frequency_cm-1": 393, "symmetry": "Au (∥ b)", "relative_intensity": 0, "raman_active": false, "kinetic_energy": "O 69%, F 30%", "motion": "bends SO₃F groups"}, {"frequency_cm-1": 397, "symmetry": "Ag", "relative_intensity": null, "raman_active": true, "kinetic_energy": "O 67%, F 32%", "motion": "bends SO₃F groups"}, {"frequency_cm-1": 401, "symmetry": "Au (∥ b)", "relative_intensity": 0, "raman_active": false, "kinetic_energy": "O 67%, F 32%", "motion": "bends SO₃F groups"}, {"frequency_cm-1": 402, "symmetry": "Bg", "relative_intensity": null, "raman_active": true, "kinetic_energy": "O 67%, F 32%", "motion": "bends SO₃F groups"}, {"frequency_cm-1": 405, "symmetry": "Bu (⊥ b)", "relative_intensity": 0, "raman_active": false, "kinetic_energy": "O 68%, F 30%", "motion": "bends SO₃F groups"}, {"frequency_cm-1": 541, "symmetry": "Au (∥ b)", "relative_intensity": 0, "raman_active": false, "kinetic_energy": "O 49%, F 44%", "motion": "bends SO₃F groups"}, {"frequency_cm-1": 541, "symmetry": "Bu (⊥ b)", "relative_intensity": 1, "raman_active": false, "kinetic_energy": "O 49%, F 43%", "motion": "bends SO₃F groups"}, {"frequency_cm-1": 543, "symmetry": "Ag", "relative_intensity": null, "raman_active": true, "kinetic_energy": "F 48%, O 47%", "motion": "bends SO₃F groups"}, {"frequency_cm-1": 544, "symmetry": "Bg", "relative_intensity": null, "raman_active": true, "kinetic_energy": "F 48%, O 47%", "motion": "bends SO₃F groups"}, {"frequency_cm-1": 561, "symmetry": "Ag", "relative_intensity": null, "raman_active": true, "kinetic_energy": "O 70%, S 21%", "motion": "bends SO₃F groups"}, {"frequency_cm-1": 563, "symmetry": "Bu (⊥ b)", "relative_intensity": 8, "raman_active": false, "kinetic_energy": "O 70%, S 21%", "motion": "bends SO₃F groups"}, {"frequency_cm-1": 567, "symmetry": "Bg", "relative_intensity": null, "raman_active": true, "kinetic_energy": "O 71%, S 21%", "motion": "bends SO₃F groups"}, {"frequency_cm-1": 568, "symmetry": "Au (∥ b)", "relative_intensity": 3, "raman_active": false, "kinetic_energy": "O 71%, S 20%", "motion": "bends SO₃F groups"}, {"frequency_cm-1": 574, "symmetry": "Au (∥ b)", "relative_intensity": 2, "raman_active": false, "kinetic_energy": "O 72%, S 21%", "motion": "bends SO₃F groups"}, {"frequency_cm-1": 575, "symmetry": "Bu (⊥ b)", "relative_intensity": 5, "raman_active": false, "kinetic_energy": "O 73%, S 20%", "motion": "bends SO₃F groups"}, {"frequency_cm-1": 575, "symmetry": "Bg", "relative_intensity": null, "raman_active": true, "kinetic_energy": "O 72%, S 21%", "motion": "bends SO₃F groups"}, {"frequency_cm-1": 575, "symmetry": "Ag", "relative_intensity": null, "raman_active": true, "kinetic_energy": "O 72%, S 21%", "motion": "bends SO₃F groups"}, {"frequency_cm-1": 687, "symmetry": "Au (∥ b)", "relative_intensity": 24, "raman_active": false, "kinetic_energy": "S 53%, F 35%", "motion": "stretches S–F"}, {"frequency_cm-1": 695, "symmetry": "Bu (⊥ b)", "relative_intensity": 42, "raman_active": false, "kinetic_energy": "S 52%, F 35%", "motion": "stretches S–F"}, {"frequency_cm-1": 699, "symmetry": "Ag", "relative_intensity": null, "raman_active": true, "kinetic_energy": "S 54%, F 31%, O 15%", "motion": "stretches S–F"}, {"frequency_cm-1": 709, "symmetry": "Bg", "relative_intensity": null, "raman_active": true, "kinetic_energy": "S 53%, F 32%", "motion": "stretches S–F"}, {"frequency_cm-1": 1072, "symmetry": "Au (∥ b)", "relative_intensity": 6, "raman_active": false, "kinetic_energy": "O 92%", "motion": "stretches S–O symmetrically"}, {"frequency_cm-1": 1072, "symmetry": "Ag", "relative_intensity": null, "raman_active": true, "kinetic_energy": "O 92%", "motion": "stretches S–O symmetrically"}, {"frequency_cm-1": 1073, "symmetry": "Bu (⊥ b)", "relative_intensity": 11, "raman_active": false, "kinetic_energy": "O 92%", "motion": "stretches S–O symmetrically"}, {"frequency_cm-1": 1074, "symmetry": "Bg", "relative_intensity": null, "raman_active": true, "kinetic_energy": "O 91%", "motion": "stretches S–O symmetrically"}, {"frequency_cm-1": 1275, "symmetry": "Ag", "relative_intensity": null, "raman_active": true, "kinetic_energy": "O 55%, S 45%", "motion": "stretches S–O antisymmetrically"}, {"frequency_cm-1": 1278, "symmetry": "Bg", "relative_intensity": null, "raman_active": true, "kinetic_energy": "O 55%, S 45%", "motion": "stretches S–O antisymmetrically"}, {"frequency_cm-1": 1280, "symmetry": "Bu (⊥ b)", "relative_intensity": 100, "raman_active": false, "kinetic_energy": "O 55%, S 45%", "motion": "stretches S–O antisymmetrically"}, {"frequency_cm-1": 1288, "symmetry": "Au (∥ b)", "relative_intensity": 11, "raman_active": false, "kinetic_energy": "O 54%, S 46%", "motion": "stretches S–O antisymmetrically"}, {"frequency_cm-1": 1290, "symmetry": "Ag", "relative_intensity": null, "raman_active": true, "kinetic_energy": "O 54%, S 46%", "motion": "stretches S–O antisymmetrically"}, {"frequency_cm-1": 1292, "symmetry": "Au (∥ b)", "relative_intensity": 56, "raman_active": false, "kinetic_energy": "O 54%, S 45%", "motion": "stretches S–O antisymmetrically"}, {"frequency_cm-1": 1303, "symmetry": "Bu (⊥ b)", "relative_intensity": 31, "raman_active": false, "kinetic_energy": "O 54%, S 46%", "motion": "stretches S–O antisymmetrically"}, {"frequency_cm-1": 1304, "symmetry": "Bg", "relative_intensity": null, "raman_active": true, "kinetic_energy": "O 54%, S 45%", "motion": "stretches S–O antisymmetrically"}]}, "structure": {"cell": {"a": 7.935, "b": 7.89, "c": 8.14, "beta": 118.2}, "sites": [["Cs", "4e", 0.2358, 0.1096, 0.2419], ["S", "4e", 0.2383, 0.5915, 0.2326], ["O", "4e", 0.0967, 0.7127, 0.1144], ["O", "4e", 0.1855, 0.0094, 0.8492], ["O", "4e", 0.336, 0.4997, 0.149], ["F", "4e", 0.4064, 0.7123, 0.3817]], "relaxed_in": "r²SCAN", "starting_structure": "a calculated one from the Materials Project"}, "ground_state": {"method": "r²SCAN", "program": "dft", "energy_above_hull_meV_per_atom": 0, "magnetic_order": "none"}, "notes_on_the_results": {"notes": ["The Born charges, as means over directions and each element's atoms, are 1.37 for Cs, 3.20 for S, −1.21 for O and −0.95 for F. A line's dipole needn't follow from the mean Born charges, since their principal values run from −1.92 to −0.75 for O and from −1.80 to −0.50 for F.", "The lowest vibration at Γ, at 26 cm⁻¹, is too near zero to tell whether the crystal would distort.", "The remaining notes are on the crystal's structure and ground state.", "The crystal's relaxation moved far from the starting structure."]}, "run_times": {"this_property": ["r²SCAN DFPT Γ-point phonons, permittivity and Born charges with their ground state (24 atoms, 3×3×3 k-mesh, further k-points of its own for the field's response): 68 s on 16 vCPUs (AMD EPYC)."]}}